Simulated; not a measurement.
{"formula": "In3HfBr7", "space_group": "Cm", "property": "orbital make-up of the electronic states", "method": {"name": "r²SCAN+rVV10, with Löwdin's projections of the states", "program": "our DFT code", "known_error": "In our tests on 61 crystals, our DFT code and VASP agreed within 0.05 eV on a centre and 1 point on a share nine times in ten, but another choice of orbitals often changes a share by 10 to 60% of itself, and typically moves a centre by 0.1 eV, or by 0.3 for an early metal's d and 0.7 for a metal's p."}, "notes": ["Our DFT code projects the states on free atoms' orbitals, made orthogonal by Löwdin's method, and our own script averages over energy, so counts and shares are approximate.", "A shell's centre is the mean energy of the middle 80% of its filled states, over all its element's atoms, and its marks are the means around their 10% and 90% points. Its count includes its share of the bonds, so a formally empty shell has one too.", "Energies are from the valence-band top, and states are counted down to −17 eV. A shell may have gaps between its marks, so its centre is a mean and needn't be a level. Weight in a distant band can pull a mark far out, and the centre too.", "The shares of the highest filled and the lowest empty state are means over any states that are degenerate with them. Those within 0.3 eV can differ, since a flatter band nearby can outweigh that state.", "The rest of the states lies in shells that aren't named, such as most elements' outer s, or in no orbital, as between the atoms. Most metals' empty p shells aren't projected on, so their neighbours' counts and shares take in part of that weight.", "These states are calculated without spin–orbit coupling, which would split Br 4p, Hf 5d and In 5p.", "The remaining notes are on the crystal's structure and ground state.", "The gap of a halide in r²SCAN+rVV10 is typically 25 to 35% too narrow, by our tests."], "values": {"filled_shells": {"In 5s": {"electrons_per_atom": 1.9, "centre_eV": -2.78, "lower_mark_eV": -5.2, "upper_mark_eV": -0.5}, "In 5p": {"electrons_per_atom": 0.9, "centre_eV": null, "lower_mark_eV": null, "upper_mark_eV": -1.5}, "Hf 5d": {"electrons_per_atom": 2.5, "centre_eV": null, "lower_mark_eV": null, "upper_mark_eV": -2.0}, "Br 4p": {"electrons_per_atom": 5.3, "centre_eV": -2.96, "lower_mark_eV": -4.6, "upper_mark_eV": -1.6}}, "shares_within_0.3_eV_of_the_valence_band_top_percent": {"In 5s": 55, "Br 4p": 38, "In 5p": 4, "Hf 5d": 2, "the rest": 1}, "shares_within_0.3_eV_of_the_conduction_band_bottom_percent": {"Hf 5d": 69, "In 5p": 16, "Br 4p": 11, "the rest": 3}, "shares_of_the_highest_filled_state_percent": {"In 5s": 57, "Br 4p": 39, "In 5p": 3, "the rest": 1}, "shares_of_the_lowest_empty_state_percent": {"Hf 5d": 69, "In 5p": 21, "Br 4p": 7, "the rest": 3}}, "structure": {"cell": {"a": 11.401, "b": 9.232, "c": 8.608, "beta": 123.06}, "sites": [["In", "2a", 0, 0, 0], ["In", "4b", -0.0086, 0.3044, 0.4286], ["Hf", "2a", 0.493, 0, 0.9323], ["Br", "2a", 0.0038, 0, 0.3655], ["Br", "2a", 0.3053, 0, 0.0152], ["Br", "2a", 0.6764, 0, 0.8421], ["Br", "4b", 0.141, 0.306, 0.1933], ["Br", "4b", 0.3608, 0.2082, 0.696]], "relaxed_in": "r²SCAN+rVV10", "starting_structure": "a calculated one from the Alexandria database"}, "ground_state": {"method": "r²SCAN+rVV10", "program": "our DFT code", "energy_above_hull_meV_per_atom": 56, "magnetic_order": "none"}, "notes_on_the_results": {"notes": ["Part of In 5p lies far down, among the s bands, which pull its lower mark down to −15.2 eV, and can pull its centre too, which comes out at −4.93 eV, so neither is given as a value.", "Part of Hf 5d lies far down, among the s bands, which pull its lower mark down to −12.8 eV, and can pull its centre too, which comes out at −4.47 eV, so neither is given as a value."]}, "run_times": {"this_property": ["Our DFT code, r²SCAN+rVV10 single point with density of states (11 atoms, 4×4×4 k-mesh, 648-point k-mesh for the density of states): 96 s on 16 vCPUs (Intel Xeon)."]}}